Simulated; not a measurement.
{"formula": "LuPtBi", "space_group": "F-43m", "property": "sound speeds, the Debye temperature, and rough estimates of the thermal conductivity", "method": {"name": "Christoffel's equation for sound, starting from the crystal as relaxed in MS2", "program": "VASP 6.6.1", "run_in": "MS2", "by_quantity": ["Debye temperature, longitudinal speed of sound, transverse speed of sound: MS2, from the elastic constants"], "in_general": "The elastic constants, from strained cells in the ground state's own method, give the speeds and the Debye temperature. Cahill's model gives the conductivity of a glass, and Slack's formula a rough one for the crystal, with no scattering calculated and the anharmonicity guessed from Poisson's ratio. In our test on 51 measured crystals, with r²SCAN's elastic constants, Slack's was typically off by a factor of 2.6, either way. The ground state's own program gives the stresses. Our own scripts fit the elastic constants to them, and apply the published formulas."}, "structure": {"cell": {"a": 6.573}, "sites": [["Lu", "4a", 0, 0, 0], ["Pt", "4c", 0.25, 0.25, 0.25], ["Bi", "4b", 0.5, 0.5, 0.5]], "relaxed_in": "MS2", "starting_structure": "a calculated one from the Materials Project"}, "values": {"longitudinal_sound_speed_of_a_polycrystal_in_km/s": 3.55, "shear_sound_speed_of_a_polycrystal_in_km/s": 1.88, "Debye_mean_of_the_sound_speeds_in_km/s": 2.1, "highest_sound_speed_in_any_direction_in_km/s": 3.57, "lowest_sound_speed_in_any_direction_in_km/s": 1.84, "acoustic_impedance_of_a_polycrystal_in_MRayl": 48.1, "Debye_temperature_from_the_elastic_constants_in_K": 218, "least_lattice_thermal_conductivity_at_300_K_by_Cahill's_model_in_W/(m_K)": 0.48, "lattice_thermal_conductivity_at_300_K_by_Slack's_formula_in_W/(m_K)": null}, "notes_on_the_results": {"notes": ["Sound, from the elastic constants by VASP's MS2: in a polycrystal 3.55 km/s lengthwise and 1.88 in shear, from a bulk modulus of 107 GPa, a shear modulus of 47.9 GPa and a density of 13.54 g/cm³. Its acoustic impedance is 48.1 MRayl.", "The three waves' speeds in km/s are 3.53, 1.91 and 1.91 along a. Over all directions they range from 1.84 to 3.57.", "Debye temperature: 218 K, from a mean speed of 2.10 km/s, which is over the single crystal's directions and weights the slowest waves most.", "Cahill's model gives 0.48 W/(m K) at 300 K for the conductivity that its lattice would have as a glass, which is roughly the least that it could have.", "In MS2 it is a metal, whose electrons carry and scatter heat, so Slack's estimate is left out."]}, "run_times": {"this_calculation": ["The learned potential PET-OMat, finite-difference Hessian to precondition DFT's relaxation, 2 runs (3 atoms): 10 s each on 4 vCPUs (Intel Xeon).", "VASP, MS2 relaxation in a fixed cell for the elastic constants, 2 runs (3 atoms, 16×16×16 k-mesh, 3 steps): 13 to 19 min each on 16 vCPUs.", "Together these used 8.6 vCPU-hours."]}}